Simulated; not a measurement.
{"formula": "HfZr2Ni3PdAs4", "space_group": "Pm", "property": "relaxed structure and formation energy", "method": {"name": "r²SCAN", "program": "dft", "known_error": "On compounds other than oxides and halides in our tests, it missed measured formation enthalpies by 0.06 eV per atom and volumes by 1.6% on average. Its competing phases and elements may have used any of our builds. Put on one zero, their energies agreed within 0.13 meV per atom in nine of ten, but about one magnetic run in fifty ended in another state."}, "notes": ["A learned potential took the relaxation's first steps, and DFT finished it. No distortion of lower symmetry was looked for, except any that an order of spins or orbitals brings, so the crystal may be unstable against one.", "The values with spin–orbit coupling rest on a further run, with no atom moved. All the others leave it out.", "The hull is built from a list of measured and predicted phases of these elements, in the same method. Most of those were relaxed by a learned potential and then loosely by DFT, which in a few left the potential's cell as it was.", "In our tests the cohesive energies of 22 transition metals missed by 0.4 eV per atom on average, and a compound carries its elements' errors in proportion.", "The states at the Fermi level are averaged over about 0.1 eV.", "A label such as Zr1 counts that element's sites, in the structure's order.", "The formation energy is relative to hcp Hf, ω-Zr (lower in r²SCAN than its usual form), ferromagnetic fcc Ni, fcc Pd (ferromagnetic in r²SCAN, unlike the real metal; the moments lower that metal by about 10 meV per Pd atom) and black As (not its usual form).", "Our list of phases has no other structure of this formula, so none was compared."], "structure": {"cell": {"a": 6.477, "b": 3.847, "c": 7.272, "beta": 91.26}, "sites": [["Hf", "1a", 0, 0, 0], ["Zr", "1a", 0.4913, 0, 0.8584], ["Zr", "1b", 0.5502, 0.5, 0.4772], ["Ni", "1a", 0.4063, 0, 0.2259], ["Ni", "1a", 0.8767, 0, 0.6175], ["Ni", "1b", 0.6604, 0.5, 0.1121], ["Pd", "1b", 0.1682, 0.5, 0.7287], ["As", "1a", 0.2543, 0, 0.5236], ["As", "1a", 0.7856, 0, 0.2973], ["As", "1b", 0.2807, 0.5, 0.0777], ["As", "1b", 0.7814, 0.5, 0.7986]], "relaxed_in": "r²SCAN", "before_relaxation": {"source": "a calculated one from the Open Quantum Materials Database", "space_group": "Pm", "cell": {"a": 6.5, "b": 3.867, "c": 7.36, "beta": 90.92}, "sites": [["Hf", "1a", 0, 0, 0], ["Zr", "1a", 0.4915, 0, 0.8613], ["Zr", "1b", 0.5541, 0.5, 0.482], ["Ni", "1a", 0.4078, 0, 0.2301], ["Ni", "1a", 0.8791, 0, 0.6188], ["Ni", "1b", 0.6621, 0.5, 0.1155], ["Pd", "1b", 0.1696, 0.5, 0.7318], ["As", "1a", 0.2558, 0, 0.5271], ["As", "1a", 0.7905, 0, 0.3001], ["As", "1b", 0.2797, 0.5, 0.0817], ["As", "1b", 0.7822, 0.5, 0.8021]]}}, "values": {"formation_energy_eV_per_atom": -0.841, "energy_above_hull_meV_per_atom": 42, "cohesive_energy_eV_per_atom": 5.14, "band_gap_eV": 0.0, "states_at_fermi_level_per_eV_per_atom": 0.16, "unenhanced_sommerfeld_coefficient_mJ_per_K2_per_mol_of_atoms": 0.38, "density_g_per_cm3": 8.64, "volume_Å3_per_atom": 16.47, "magnetic_order": "none", "formation_energy_with_spin_orbit_eV_per_atom": -0.84, "band_gap_with_spin_orbit_eV": 0.0, "states_at_fermi_level_with_spin_orbit_per_eV_per_atom": 0.16, "dimensions_of_bonding": 3, "is_polar": true, "nearest_neighbours_Å": {"Ni–As": 2.34, "Pd–As": 2.5, "Hf–As": 2.6, "Zr–As": 2.73}, "neighbours": {"Hf": "5 As (1 at 2.60, 2 at 2.70 and 2 at 2.79 Å), 4 Ni (1 at 2.88, 2 at 3.05 and 1 at 3.07 Å), 2 Pd at 2.98 Å and 2 Zr at 3.37 and 3.43 Å", "Zr1": "5 As (2 at 2.73, 1 at 2.85 and 2 at 2.86 Å), 4 Ni (1 at 2.74, 2 at 2.87 and 1 at 3.08 Å), 2 Pd at 2.98 Å, 2 Hf at 3.37 and 3.43 Å and 2 Zr at 3.40 Å [1 more As at 3.68 Å]", "Zr2": "5 As (2 at 2.74, 1 at 2.75 and 2 at 2.80 Å), 5 Ni (1 at 2.76, 2 at 2.80 and 2 at 3.02 Å), 1 Pd at 3.11 Å and 2 Zr at 3.40 Å [1 more As at 3.36 Å]", "Ni1": "4 As (2 at 2.34, 1 at 2.40 and 1 at 2.50 Å), 2 Ni at 2.67 Å, 3 Zr (1 at 2.74 and 2 at 2.80 Å) and 1 Hf at 3.07 Å [NiAs₄ tetrahedron, angles 104 to 115°]", "Ni2": "4 As (1 at 2.39, 2 at 2.42 and 1 at 2.55 Å), 2 Pd at 2.80 Å, 1 Hf at 2.88 Å and 3 Zr (2 at 3.02 and 1 at 3.08 Å) [NiAs₄ tetrahedron, angles 88 to 118°]", "Ni3": "4 As (1 at 2.43 and 3 at 2.47 Å), 2 Ni at 2.67 Å, 3 Zr (1 at 2.76 and 2 at 2.87 Å) and 2 Hf at 3.05 Å [NiAs₄ tetrahedron, angles 102 to 114°]", "Pd": "4 As (2 at 2.50, 1 at 2.57 and 1 at 2.63 Å), 2 Ni at 2.80 Å, 2 Hf at 2.98 Å and 3 Zr (2 at 2.98 and 1 at 3.11 Å)", "As1": "2 Ni at 2.40 and 2.55 Å, 2 Pd at 2.50 Å and 3 Zr (2 at 2.74 and 1 at 2.85 Å)", "As2": "4 Ni (1 at 2.39, 2 at 2.47 and 1 at 2.50 Å), 1 Hf at 2.60 Å and 2 Zr at 2.80 Å", "As3": "3 Ni (2 at 2.34 and 1 at 2.47 Å), 1 Pd at 2.63 Å, 2 Hf at 2.70 Å and 2 Zr at 2.86 Å", "As4": "3 Ni (2 at 2.42 and 1 at 2.43 Å), 1 Pd at 2.57 Å, 3 Zr (2 at 2.73 and 1 at 2.75 Å) and 2 Hf at 2.79 Å"}, "shortest_distances_of_other_pairs_Å": {"Hf–Hf": 3.85, "Pd–Pd": 3.85}, "lowest_mixture_of_other_formulas": [{"formula": "Zr2Ni3As3", "space_group": "Pnma", "share_of_atoms": 0.623, "formation_energy_eV_per_atom": -0.861, "structure_is_from": "OQMD"}, {"formula": "Hf3Pd4As4", "space_group": "Pm", "share_of_atoms": 0.143, "formation_energy_eV_per_atom": -0.847, "structure_is_from": "OQMD"}, {"formula": "Hf3Ni3As4", "space_group": "I-43d", "share_of_atoms": 0.13, "formation_energy_eV_per_atom": -0.851, "structure_is_from": "Alexandria"}, {"formula": "ZrAs", "space_group": "P6_3/mmc", "share_of_atoms": 0.052, "formation_energy_eV_per_atom": -1.332, "structure_is_from": "the Materials Project"}, {"formula": "HfPd3", "space_group": "P6_3/mmc", "share_of_atoms": 0.052, "formation_energy_eV_per_atom": -0.881, "structure_is_from": "the Materials Project"}], "energy_above_that_mixture_meV_per_atom": 42}, "notes_on_the_results": {"notes": ["Through its 5 As, Hf shares edges with 2 Hf, 2 Zr, 4 Ni and 2 Pd, and corners with 8 Zr and 8 Ni. Through its 5 As, Zr1 shares edges with 2 Hf, 4 Zr, 4 Ni and 2 Pd, and corners with 4 Hf, 6 Ni and 2 Pd. Through its 5 As, Zr2 shares edges with 4 Zr, 5 Ni and 1 Pd, and corners with 4 Hf, 5 Ni and 3 Pd. Through its 4 As, Ni1 shares edges with 1 Hf, 3 Zr and 2 Ni, and corners with 3 Hf, 3 Zr, 4 Ni (Ni–As–Ni 110 to 131°) and 4 Pd. Through its 4 As, Ni2 shares edges with 1 Hf, 3 Zr and 2 Pd, and corners with 3 Hf, 5 Zr and 8 Ni (Ni–As–Ni 105 to 131°). Through its 4 As, Ni3 shares edges with 2 Hf, 3 Zr and 2 Ni, and corners with 2 Hf, 3 Zr, 6 Ni (Ni–As–Ni 102 to 127°) and 2 Pd. Through its 4 As, Pd shares edges with 2 Hf, 3 Zr and 2 Ni, and corners with 5 Zr, 6 Ni and 2 Pd (Pd–As–Pd 100°).", "No lower state came from starting with parallel spins.", "It has no gap, as the valence and conduction bands overlap, by at least 0.26 eV.", "With spin–orbit coupling it has no gap, as the valence and conduction bands overlap by at least 0.25 eV. Without it there is none, as they overlap by at least 0.26 eV. The two overlaps come from different k-points, so a change in them needn't all be the coupling's."]}, "run_times": {"relaxation_and_ground_state": ["The learned potential PET-OMat, first guess at the structure, which DFT may not use (11 atoms): 11 s on 4 vCPUs (Intel Xeon).", "r²SCAN single point, 2 runs (11 atoms): 26 s (48 k-points, spin-polarised) and 30 s (192 k-points, light settings) on 4 vCPUs.", "r²SCAN single point, 3 runs (11 atoms): from 18 s (192 k-points, spin-polarised, light settings) to 24 s (480 k-points) on 16 vCPUs (AMD EPYC), summing to 60 s.", "r²SCAN relaxation (11 atoms, 210 k-points, 5 steps): 23 s on 16 vCPUs (AMD EPYC).", "r²SCAN single point with band energies, 4 runs (11 atoms, 240 k-points): from 16 s (bands at 45 k-points) to 65 s (bands at 1,119 k-points) on 16 vCPUs, summing to 2.3 min.", "r²SCAN single point with density of states (11 atoms, 96 k-points, 768-point k-mesh for the density of states): 18 s on 16 vCPUs (AMD EPYC).", "r²SCAN+SOC single point with density of states (11 atoms, 96 k-points, 768-point k-mesh for the density of states): 79 s on 16 vCPUs (Intel Xeon).", "r²SCAN+SOC single point with band energies (11 atoms, 96 k-points, bands at 15 k-points): 51 s on 16 vCPUs (Intel Xeon).", "Together these used 1.7 vCPU-hours."]}}